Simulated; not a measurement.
{"formula": "Cr2Ni6Rh", "space_group": "Fmmm", "property": "plasma frequency and Fermi velocity", "method": {"name": "r²SCAN", "program": "The DFT code and BoltzTraP2 26.3.1", "known_error": "In our tests on 28 metals, its plasma frequencies missed the measured ones by 13% in the median and were mostly too high, most of all in the magnets Fe and FeSn, at 1.7 and 2.6 times the measured."}, "notes": ["BoltzTraP2 interpolated the bands from 2911 irreducible k-points. The sums over the Fermi surface are at 300 K, without spin–orbit coupling. The plasma frequency is Drude's, unscreened. All electrons are taken to have one mean free path λ, which isn't calculated. Correlations that make electrons heavier are left out.", "These are the figures of the magnetic order that is given, and can change much with that order.", "The remaining notes are on the crystal's structure and ground state.", "r²SCAN puts the magnetic metals Cr, Fe and Co too low in energy beside many of their compounds, so one that has been made can seem unstable, most of all where that element is among its competing phases.", "r²SCAN can give a metal moments that are too large, or that the real one lacks, and can choose the wrong order."], "structure": {"cell": {"a": 3.578, "b": 10.735, "c": 10.698}, "sites": [["Cr", "8h", 0, 0.3341, 0], ["Ni", "8i", 0, 0, 0.3272], ["Ni", "16m", 0, 0.1683, 0.1692], ["Rh", "4a", 0, 0, 0]], "relaxed_in": "r²SCAN", "starting_structure": "a calculated one from the Alexandria database"}, "values": {"plasma_frequency_eV": 2.95, "rms_fermi_velocity_1e5_m_per_s": 1.93, "resistivity_times_mean_free_path_1e-16_ohm_m2": 12.5, "lowest_plasma_frequency_eV": 2.7, "highest_plasma_frequency_eV": 3.1, "resistivity_times_mean_free_path_along_best_axis_1e-16_ohm_m2": 11.8, "resistivity_times_mean_free_path_along_worst_axis_1e-16_ohm_m2": 13.7, "spin_polarisation_of_current_percent": 10}, "ground_state": {"method": "r²SCAN", "program": "dft", "energy_above_hull_meV_per_atom": 57, "magnetic_order": "ferrimagnetic"}, "notes_on_the_results": {"notes": ["The plasma frequency is 3.10 eV along b, 3.02 along c and 2.70 along a, with a root mean square of 2.95.", "The resistivity times λ is 11.8 × 10⁻¹⁶ Ω m² along b, 12.0 along c and 13.7 along a, with a harmonic mean of 12.5.", "The mean plasma frequency is 2.19 eV for the majority spin and 1.97 eV for the minority spin, which add in squares. In these sums the two spins have 0.41 and 0.60 states per eV and atom, with root-mean-square velocities of 2.25 and 1.68 × 10⁵ m/s. With one relaxation time, the current's spin polarisation is 10%, in favour of the majority spin."]}, "run_times": {"this_property": ["r²SCAN single point with band energies, 29 runs (18 atoms, 448 k-points, spin-polarised): from 29 s (bands at 65 k-points) to 2.1 min (bands at 160 k-points) on 16 vCPUs, summing to 31 min.", "BoltzTraP2, band interpolation and Boltzmann transport, 5 runs (18 atoms): from 7 s (32 bands, 65 irreducible k-points) to 56 s (34 bands, 2,911 irreducible k-points) on 4 vCPUs (Intel Xeon), summing to 94 s.", "Together these used 8.3 vCPU-hours."]}}